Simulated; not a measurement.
{"formula": "Mn3O4", "space_group": "I4_1/amd", "property": "the optical frequencies, with the atoms that move in each", "method": {"name": "lattice dynamics at Γ, starting from the crystal as relaxed in BLYP", "program": "our DFT code", "run_in": "BLYP", "as_run": ["Our DFT code calculated the vibrations at Γ by perturbation theory in BLYP, for the relaxed crystal, in its magnetic order and averaged over that order's domains."], "in_general": "The harmonic frequencies at the zone centre of the primitive cell are calculated in the ground state's own method and magnetic order, for a metal or an insulator. They leave out the longitudinal shift, anharmonicity and the rest of the zone, so they can't show that a crystal is stable. Against 15 or more crystals' measurements, r²SCAN's and HSE06's highest frequency was typically 2 or 3% off, more if soft. Our DFT code gives the force constants, or VASP the forces on displaced atoms, from which our own scripts take them. The scripts impose the crystal's symmetry and the acoustic sum rule, and find the modes."}, "notes": ["Our DFT code calculated the vibrations at Γ by perturbation theory in BLYP, for the relaxed crystal, in its magnetic order and averaged over that order's domains."], "structure": {"origin_choice": 2, "cell": {"a": 5.796, "c": 9.785}, "sites": [["Mn", "4a", 0, 0.75, 0.125], ["Mn", "8d", 0, 0, 0.5], ["O", "16h", 0, 0.0268, 0.2525]], "relaxed_in": "BLYP", "starting_structure": "a measured one from the Crystallography Open Database"}, "values": {"lowest_optical_vibration_at_Γ_in_cm⁻¹": 105, "highest_vibration_at_Γ_without_the_longitudinal_shift_in_cm⁻¹": 581}, "notes_on_the_results": {"notes": ["Optical vibrations at Γ in cm⁻¹, each with the element that has the largest share of its kinetic energy: 105 (×2, 90% Mn), 135 (×2, 86% Mn), 138 (91% Mn), 154 (89% Mn), 156 (×2, 76% Mn), 157 (70% Mn), 197 (×2, 59% O), 207 (85% Mn), 242 (91% Mn), 243 (64% O), 248 (×2, 81% O), 260 (100% O), 311 (71% O), 319 (×2, 51% O), 343 (51% O), 355 (85% Mn), 371 (100% O), 381 (100% O), 396 (54% O), 426 (85% O), 436 (×2, 68% O), 440 (×2, 95% O), 468 (91% O), 529 (×2, 100% O), 539 (×2, 70% O), 549 (81% O), 573 (99% O), 576 (85% O), 581 (100% O). In a polar crystal these are the transverse frequencies.", "Each element's frequency in cm⁻¹, if one of its atoms moved in every primitive cell, all in step, with the other atoms held, as a root mean square over sites and directions: Mn 252 and O 411. The root mean square of all the frequencies at Γ, with the three acoustic ones as zero, is 352 cm⁻¹."]}, "run_times": {"this_calculation": ["Our DFT code, BLYP DFPT Γ-point phonons with their ground state (28 atoms, 90 k-points, spin-polarised): 4.7 h on 16 vCPUs (AMD EPYC)."]}}